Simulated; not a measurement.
{"material": "amorphous Si₇₅Al₁₇Ge₈ oxide", "family": "silicate glasses and oxynitrides", "design": {"base": "Si", "second": "Al", "second_percent": 17, "third": "Ge", "third_percent": 8, "fourth": null, "fourth_percent": 0, "nitrogen": 0}, "nominal_atomic_percent": {"Al": 5.83, "Ge": 2.74, "O": 65.69, "Si": 25.73}, "method": "One cell of this glass, which learned potentials quenched from the melt and DFT then relaxed. One cell's values scatter about the glass's. Springs kept the hot anions from pairing. So fast a quench leaves more disorder than a real glass has, and the composition may really crystallise or unmix. VASP then calculated the cells in r²SCAN+rVV10 at one k-point, without spin. A cell counts as relaxed if no force is over 0.15 eV/Å. A learned potential proposes how the ions follow a strain or a field, and directions in which it slides are pinned. That can leave one cell's modulus a fifth too high. The moduli are Voigt's averages, an upper bound. Neighbours are counted within 1.32 times the cation's usual distance to its three nearest anions, and their means are over the cations. The mean bond length averages each kind of bond's median. The formation energy is from the elements' crystals and molecules, whose runs had their own cutoff and k-meshes, with no correction. The electrons' responses are plain r²SCAN's. The spectrum is of independent electrons on a finer mesh, with the empty bands raised by HSE06's shift. Tauc's line is fitted where α is 30,000 to 200,000 per cm, and no gap is given where it ends well below the cells' lowest transitions. The index is at 633 nm, from ε∞ in a finite field, with that spectrum's dispersion.", "check_against_measurements": {"summary": "Against measurements on dense films and bulk glasses of oxides and oxynitrides, this method's mean error, and its root-mean-square error in a change, were: density 1% low and 5% (45 cases); Young's modulus 18% low and 21% (29 cases); index 1% high and 3% (34 cases); dielectric constant κ 3% low and 37% (76 cases); Tauc gap 13% low and 23% (31 cases, and 1 with no value). Over amorphous materials of all sorts, they were 1% high and 2% for 50 bond lengths, and 1% high and 13% for 53 coordination numbers. No formation energy or thermal conductivity was compared.", "properties": {"density": {"bar": "met", "least_change_taken_as_resolved": "12%"}, "Young's modulus": {"bar": "missed, with an error in a change of 21% (23% among films), against a bar of 11% and 64% for predicting no change", "least_change_taken_as_resolved": "26%"}, "refractive index": {"bar": "missed, with an error in a change of 4.1% among films, against a bar of 3.5% and 19% for predicting no change", "least_change_taken_as_resolved": "7%"}, "dielectric constant κ": {"bar": "missed, with an error in a change of 37% (45% among films), against a bar of 15% and 90% for predicting no change", "least_change_taken_as_resolved": "57%"}, "Tauc gap": {"bar": "missed, with an error in a change of 23%, against a bar of 9% and 39% for predicting no change", "least_change_taken_as_resolved": "26%"}, "mean bond length": {"bar": "missed, with an error in a change of 2.7% among films, against a bar of 2% and 22% for predicting no change", "least_change_taken_as_resolved": "4%"}, "mean coordination number": {"bar": "missed, with an error in a change of 13% (15% among films), against a bar of 10% and 69% for predicting no change", "least_change_taken_as_resolved": "17%"}}}, "atoms_in_the_cell": {"Al": 6, "Ge": 3, "O": 67, "Si": 26}, "density_g_per_cm3": 2.384, "youngs_modulus_gpa": 55.487, "mean_coordination": 3.971, "mean_bond_length_angstrom": 1.647, "formation_energy_ev_per_atom": -2.869, "static_dielectric_constant": 4.142, "refractive_index": 1.489, "tauc_gap_ev": 6.599, "bulk_modulus_gpa": 36.94, "shear_modulus_gpa": 22.201, "electronic_dielectric_constant": 2.191, "hse06_gap_between_levels_at_gamma_ev": 5.837, "failures": [], "structure_from_the_learned_potential": {"cubic_cell_side_angstrom": 11.529, "positions_angstrom": {"Al": [[3.605, 5.686, 9.868], [7.825, 2.686, 7.634], [2.802, 5.454, 0.968], [1.222, 2.062, 0.641], [5.855, 4.145, 5.642], [8.516, 8.829, 6.694]], "Ge": [[9.765, 0.897, 0.037], [0.952, 8.825, 9.065], [8.155, 7.467, 0.149]], "O": [[9.402, 9.408, 2.744], [3.729, 7.125, 8.978], [11.105, 5.018, 6.358], [9.496, 1.958, 5.077], [4.053, 4.359, 8.952], [6.873, 4.448, 1.845], [7.779, 0.949, 7.621], [10.19, 1.979, 2.656], [0.442, 4.142, 8.629], [2.205, 1.876, 6.563], [4.376, 3.347, 6.462], [0.907, 8.621, 7.32], [11.109, 5.088, 10.811], [9.363, 3.499, 7.848], [7.284, 9.952, 6.741], [10.764, 8.706, 5.005], [2.894, 11.093, 7.573], [1.402, 2.797, 10.615], [11.338, 3.736, 4.191], [8.285, 6.774, 1.72], [6.92, 9.934, 2.473], [2.03, 4.283, 5.588], [9.498, 4.539, 2.107], [3.082, 4.064, 1.891], [5.51, 7.777, 1.723], [8.824, 11.486, 1.142], [2.215, 6.701, 1.962], [0.267, 3.365, 1.315], [0.118, 8.039, 2.633], [0.142, 0.643, 0.006], [3.228, 2.448, 4.095], [4.792, 9.498, 8.405], [0.845, 6.143, 4.251], [0.431, 7.35, 9.799], [2.499, 1.545, 1.67], [6.658, 6.918, 10.989], [2.313, 8.3, 4.108], [4.53, 9.558, 3.379], [6.187, 5.792, 5.951], [7.434, 2.401, 3.31], [6.243, 3.129, 8.282], [7.287, 0.495, 5.106], [5.337, 0.044, 6.816], [2.48, 10.935, 4.384], [7.944, 5.641, 3.99], [9.977, 9.385, 7.346], [1.109, 0.88, 8.86], [2.484, 9.298, 9.703], [4.258, 6.097, 0.027], [9.505, 7.221, 10.686], [0.082, 10.58, 3.375], [10.063, 5.939, 8.532], [7.286, 3.049, 5.881], [6.432, 7.842, 4.15], [8.18, 9.186, 0.321], [9.436, 2.572, 0.299], [4.685, 8.653, 10.915], [0.357, 10.808, 6.002], [5.438, 4.013, 4.0], [11.518, 10.136, 9.695], [0.55, 1.332, 4.453], [3.966, 9.402, 5.908], [8.265, 7.346, 5.973], [9.956, 0.632, 9.834], [2.12, 5.223, 10.76], [5.036, 2.36, 2.087], [3.749, 1.825, 8.612]], "Si": [[2.927, 2.954, 5.588], [0.572, 4.822, 5.109], [11.288, 9.36, 6.426], [1.422, 7.25, 3.221], [0.919, 11.306, 4.558], [6.163, 3.296, 2.775], [5.277, 7.389, 0.19], [10.788, 2.232, 4.135], [3.313, 9.529, 4.433], [10.573, 4.562, 7.817], [0.862, 4.232, 10.215], [2.466, 1.064, 7.948], [4.288, 10.385, 7.15], [10.651, 6.406, 9.959], [6.966, 11.512, 6.638], [3.442, 2.599, 2.447], [4.652, 3.12, 8.193], [7.17, 6.664, 5.023], [7.895, 1.949, 4.782], [8.127, 5.33, 2.417], [5.874, 8.778, 2.961], [10.239, 3.225, 1.589], [8.337, 10.021, 1.694], [0.028, 0.199, 9.844], [3.944, 8.631, 9.467], [10.833, 9.165, 3.428]]}}, "structure_relaxed_by_dft": {"cubic_cell_side_angstrom": 11.498, "positions_angstrom": {"Al": [[3.586, 5.677, 9.838], [7.802, 2.678, 7.612], [2.798, 5.429, 0.962], [1.223, 2.041, 0.64], [5.835, 4.124, 5.632], [8.495, 8.788, 6.713]], "Ge": [[9.713, 0.914, 0.035], [0.955, 8.805, 9.051], [8.145, 7.457, 0.15]], "O": [[9.372, 9.407, 2.738], [3.699, 7.126, 8.965], [11.083, 5.02, 6.339], [9.478, 1.942, 5.056], [4.024, 4.357, 8.909], [6.858, 4.449, 1.831], [7.761, 0.944, 7.592], [10.179, 1.971, 2.628], [0.44, 4.121, 8.603], [2.179, 1.871, 6.542], [4.358, 3.324, 6.441], [0.919, 8.59, 7.302], [11.079, 5.057, 10.787], [9.331, 3.498, 7.822], [7.263, 9.91, 6.732], [10.747, 8.682, 4.985], [2.872, 11.055, 7.543], [1.413, 2.766, 10.58], [11.303, 3.736, 4.169], [8.268, 6.777, 1.73], [6.889, 9.913, 2.473], [2.03, 4.276, 5.556], [9.484, 4.54, 2.112], [3.081, 4.041, 1.885], [5.515, 7.729, 1.734], [8.765, 11.485, 1.145], [2.223, 6.686, 1.947], [0.282, 3.366, 1.294], [0.104, 8.015, 2.597], [0.118, 0.646, 0.003], [3.233, 2.42, 4.085], [4.786, 9.494, 8.402], [0.84, 6.139, 4.229], [0.463, 7.315, 9.782], [2.487, 1.514, 1.677], [6.65, 6.9, 10.955], [2.281, 8.297, 4.092], [4.51, 9.518, 3.363], [6.155, 5.771, 5.951], [7.429, 2.397, 3.289], [6.217, 3.112, 8.255], [7.271, 0.478, 5.079], [5.316, 0.048, 6.784], [2.495, 10.922, 4.39], [7.923, 5.617, 3.996], [9.959, 9.361, 7.337], [1.068, 0.867, 8.814], [2.477, 9.309, 9.698], [4.25, 6.072, 0.022], [9.506, 7.22, 10.67], [0.103, 10.552, 3.36], [10.045, 5.936, 8.512], [7.264, 3.031, 5.862], [6.426, 7.824, 4.162], [8.156, 9.178, 0.318], [9.402, 2.598, 0.285], [4.678, 8.634, 10.907], [0.36, 10.784, 5.99], [5.431, 3.997, 3.988], [11.461, 10.097, 9.681], [0.563, 1.339, 4.432], [3.961, 9.354, 5.899], [8.262, 7.306, 5.984], [9.896, 0.642, 9.795], [2.116, 5.195, 10.737], [5.033, 2.343, 2.069], [3.716, 1.814, 8.595]], "Si": [[2.915, 2.939, 5.568], [0.57, 4.821, 5.085], [11.265, 9.332, 6.408], [1.413, 7.24, 3.195], [0.93, 11.283, 4.548], [6.155, 3.288, 2.756], [5.27, 7.361, 0.199], [10.765, 2.228, 4.113], [3.304, 9.503, 4.427], [10.546, 4.558, 7.792], [0.863, 4.202, 10.189], [2.434, 1.052, 7.923], [4.273, 10.354, 7.131], [10.64, 6.388, 9.942], [6.946, 11.47, 6.614], [3.439, 2.573, 2.44], [4.625, 3.103, 8.172], [7.154, 6.64, 5.035], [7.878, 1.935, 4.762], [8.111, 5.328, 2.42], [5.862, 8.745, 2.964], [10.22, 3.232, 1.574], [8.301, 10.013, 1.692], [11.493, 0.193, 9.811], [3.931, 8.63, 9.461], [10.806, 9.146, 3.408]]}}, "run_times": ["melt and quench on the learned potential PET-MAD-S 1.6 (with VASP's single points, to correct its pressure), 6 runs (99 to 102 atoms): 4,592 to 7,268 s each on 4 vCPUs (AMD EPYC, Intel Xeon).", "r²SCAN+rVV10 relaxation in VASP, 6 runs (99 to 102 atoms): 471 to 1,188 s each on 16 vCPUs (AMD EPYC, Intel Xeon).", "r²SCAN response to a field in VASP, 4 runs (99 to 102 atoms): 878 to 2,991 s each on 16 vCPUs (AMD EPYC, Intel Xeon).", "r²SCAN+rVV10 force constants in VASP, 4 runs (99 to 102 atoms): 1,044 to 2,287 s each on 16 vCPUs (AMD EPYC, Intel Xeon).", "r²SCAN+rVV10 elastic constants in VASP, 6 runs (99 to 102 atoms): 1,814 to 2,762 s each on 16 vCPUs (AMD EPYC, Intel Xeon).", "HSE06 levels in VASP, 4 runs (99 to 102 atoms): 152 to 215 s each on 16 vCPUs (AMD EPYC, Intel Xeon).", "r²SCAN optical spectrum in VASP, 4 runs (99 to 102 atoms): 567 to 1,189 s each on 16 vCPUs (AMD EPYC, Intel Xeon).", "r²SCAN response to a field in VASP (again, by damped steps, as the Born charges had missed their sum rule), 2 runs (102 atoms): 2,845 to 2,928 s each on 16 vCPUs (AMD EPYC)."]}